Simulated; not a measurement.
{"formula": "Ca3Zn3In8", "space_group": "Immm", "property": "optical response and colour of a metal", "method": {"name": "r²SCAN", "program": "dft", "known_error": "In our tests on 21 metals, its reflectance near 633 nm missed the measured one by 4 percentage points in the median, but by 19 to 28 in copper, TiN and AuAl₂, and in an earlier test by 38 in VN."}, "notes": ["The spectrum is that of independent particles, without local fields or spin–orbit coupling. The free electrons' damping isn't calculated, but taken as 0.1 eV. The transitions between bands are smeared by 0.1 eV, and their lifetimes, which would smooth peaks and dips, are left out.", "A reflectance is a flat surface's at normal incidence, and the colour is that of its mirror reflection in daylight. They and ε are means over polarisations. The film is free-standing and has that mean ε, and the sunlight is AM1.5G. The sphere is far smaller than the wavelength, and a value for a range is a mean over photon energy. The dip is the lowest clear local minimum from 390 to 750 nm, and its place is only rough.", "The lowest plasmon is taken as the first energy at which ε₁ rises through zero with an ε₂ under 2, or under 5 if that zero is sharp. The strongest peak of energy loss can lie far higher. Over 8 eV ε₁ often grazes zero, so the plasmon can be many eV wide, and another zero could have counted. Its energy hasn't been tested against measurement."], "caution": "The crystal's structure or ground state is in some doubt; see the notes after the results.", "values": {"unscreened_plasma_energy_of_free_electrons_eV": 4.36, "least_unscreened_plasma_energy_over_polarisations_eV": 4.25, "polarisation_of_plasmon_and_onset": "none, as they are those of the mean ε", "lowest_plasmon_eV": 11.53, "interband_onset_eV": null, "reflectance_percent": {"450 nm": 70, "550 nm": 70, "633 nm": 67, "650 nm": 67}, "permittivity_at_633_nm": {"ε1": -11, "ε2": 29}, "dip_in_reflectance": {"wavelength_nm": 670, "reflectance_percent": 67}, "interband_ε2": {"0.5 eV": 79, "0.75 eV": 69, "1 eV": 60, "1.25 eV": 46, "1.5 eV": 34, "2 eV": 28, "3 eV": 12, "5 eV": 3.8}, "plasmonic_quality_−ε1/ε2_at_633_nm": 0.37, "colour_CIELAB": {"L*": 87, "a*": -1, "b*": -1, "C*": 2}, "sunlight_absorbed_by_an_opaque_piece_percent": 29, "daylight_through_a_10_nm_film_percent": 15, "width_of_hyperbolic_range_eV": 0.0, "absorption_of_a_small_sphere_in_water_um2_per_um3": {"400 to 700 nm": 11, "700 to 1350 nm": 3.3}, "mean_interband_ε2_from_800_to_2500_nm": 56}, "structure": {"cell": {"a": 4.77, "b": 10.502, "c": 13.324}, "sites": [["Ca", "2a", 0, 0, 0], ["Ca", "4i", 0, 0, 0.2868], ["Zn", "2d", 0.5, 0, 0.5], ["Zn", "4h", 0, 0.1368, 0.5], ["In", "8l", 0, 0.298, 0.1393], ["In", "8l", 0, 0.3596, 0.3646]], "relaxed_in": "r²SCAN", "starting_structure": "a guess, made by putting other elements into a known structure and scaling its cell"}, "ground_state": {"method": "r²SCAN", "program": "dft", "energy_above_hull_meV_per_atom": 64, "magnetic_order": "none"}, "notes_on_the_results": {"notes": ["The free electrons' plasma energy is 4.36 eV (4.5 along a, 4.2 along b and 4.3 along c). With the transitions between bands, the lowest plasmon lies at 11.53 eV, where the mean ε₁ rises through zero and ε₂, with the free electrons' part, is 0.26.", "The mean ε₂ of the transitions between bands is already over 1 at 0.3 eV, the lowest energy that is looked at, so no onset is given. A clear window, in which it stays under 1 just above the plasmon, is looked for only where the plasmon lies under 5 eV.", "At 633 nm, depending on the polarisation, it reflects 66% along a, 65% along b and 71% along c, a contrast of 6 points.", "The absorption of a small sphere of it in water has no strong, clear peak between 0.5 and 5 eV, but rises to 112 μm² per μm³ by 5 eV. The sphere's plasmon needs ε₁ near −3.5 and a small ε₂.", "The remaining notes are on the crystal's structure and ground state.", "The crystal's relaxation moved far from the starting structure."]}, "run_times": {"this_property": ["r²SCAN single point with independent-particle optics (14 atoms, 192 k-points, 194 bands, k·p interpolation between the k-points): 4.2 min on 4 vCPUs (AMD EPYC)."]}}